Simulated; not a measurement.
{"formula": "Sr3Ga2As4", "space_group": "C2/c", "property": "surface energy and band edges", "of": {"face": "(0 0 1)", "terminations": ["Sr, with GaAs at 1.17 Å beneath it as cut", "GaAs, with SrAs at 0.33 Å beneath it as cut"]}, "method": {"name": "r²SCAN+rVV10 on a slab", "program": "dft"}, "notes": ["The cut breaks 9.9 Sr–As (3.05 to 3.51 Å) and 2.8 Ga–As (2.46 Å) bonds per nm², for the two new faces together.", "The slab's two sides differ, so its energy and stress are their means, and any pair of numbers is in the order of the terminations.", "The slab is bare and stoichiometric. A learned potential (PET-OMat) chose its cut."], "caution": "Some of these results are doubtful; see the notes after them.", "structure": {"cell": {"a": 13.494, "b": 10.486, "c": 6.786, "beta": 90.34}, "sites": [["Sr", "4e", 0, 0.1003, 0.25], ["Sr", "8f", 0.1231, 0.3727, 0.9656], ["Ga", "8f", 0.2037, 0.1206, 0.583], ["As", "8f", 0.1169, 0.3249, 0.477], ["As", "8f", 0.1563, 0.0848, 0.9282]], "relaxed_in": "r²SCAN+rVV10", "starting_structure": "a calculated one from the Materials Project", "slab": {"atoms": 54, "thickness_A": 20.4, "surface_cell": {"a": 8.54, "b": 8.54, "gamma": 104.3}}}, "values": {"mean_surface_energy_J_per_m2": null, "ionisation_energy_eV": null, "electron_affinity_eV": null}, "ground_state": {"method": "r²SCAN+rVV10", "program": "dft", "energy_above_hull_meV_per_atom": 0, "magnetic_order": "none"}, "notes_on_the_results": {"notes": ["As cut, the slab has an electric field inside, from a polar cut or from charge that passes between its sides, and it wasn't relaxed. Another termination of this face needn't have one. Such a field tilts a slab's levels, and makes its energy depend on its thickness. So its figures are unreliable, and none is given as a value.", "The remaining notes are on the crystal's structure and ground state.", "At its size, the gap in r²SCAN+rVV10 is typically 20 to 40% too narrow, by our tests, and can be under half the real one."], "on_the_method": {"known_error": "None applies, since it gives no value."}}, "run_times": {"this_property": ["The learned potential PET-OMat, first guess at the structure, which DFT may not use (18 atoms): 8 s on 4 vCPUs (AMD EPYC).", "The learned potential PET-OMat, screening and relaxations of candidate slabs, 3 runs (at most 128 atoms): from 65 s (1 face) to 4.3 min (13 faces) on 16 vCPUs, summing to 7.2 min.", "r²SCAN+rVV10 relaxation in a fixed cell (72 atoms, 4 k-points, cell with vacuum, 5 steps): 88 s on 16 vCPUs (AMD EPYC).", "r²SCAN+rVV10 single point (72 atoms, 4 k-points, cell with vacuum): 61 s on 16 vCPUs (Intel Xeon).", "r²SCAN+rVV10 single point, 2 runs: 13 s (18 atoms, 32 k-points) and 48 s (36 atoms, 40 k-points) on 4 vCPUs (AMD EPYC 9R45).", "r²SCAN+rVV10 relaxation in a fixed cell, 6 runs (cell with vacuum): from 29 s (36 atoms, 6 k-points, 5 steps) to 4.7 min (108 atoms, 6 k-points, 6 steps) on 16 vCPUs (AMD EPYC), summing to 9.8 min.", "r²SCAN+rVV10 relaxation in a fixed cell (36 atoms, 6 k-points, cell with vacuum, 5 steps): 4 s on one H100 GPU.", "r²SCAN+rVV10 single point, 18 runs: from 14 s (36 atoms, 4 k-points, cell with vacuum) to 9.2 min (108 atoms, 28 k-points, cell with vacuum) on 16 vCPUs, summing to 29 min.", "r²SCAN+rVV10 single point, 2 runs (18 atoms): 15 s (3×3×3 k-mesh) and 20 s (36 k-points) on 4 vCPUs.", "r²SCAN+rVV10 single point with band energies, 4 runs (cell with vacuum): from 83 s (54 atoms, 9 k-points, bands at 20 k-points) to 9.5 min (108 atoms, 8 k-points, bands at 17 k-points) on 16 vCPUs (AMD EPYC), summing to 16 min.", "r²SCAN+rVV10 single point with band energies, 2 runs (18 atoms, bands at 1 k-point): 16 s (16 k-points) and 23 s (36 k-points) on 4 vCPUs (AMD EPYC).", "HSE06 single point with band energies (18 atoms, 36 k-points, bands at 3 k-points): 38 s on 32 vCPUs (AMD EPYC).", "HSE06 single point, 4 runs (cell with vacuum): from 58 s (36 atoms, 4 k-points) to 3.6 min (72 atoms, 2 k-points) on 16 vCPUs (AMD EPYC), summing to 8.3 min.", "Together these used 20 vCPU-hours and 4 s of an H100.", "These runs were for 5 cuts of its faces together."]}}